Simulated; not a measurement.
{"formula": "HgGaSbTe", "space_group": "R3m", "property": "Seebeck coefficient against doping and temperature", "of": {"carriers": "holes"}, "method": {"name": "Boltzmann equation at a constant relaxation time, on r²SCAN's bands with spin–orbit coupling and without rVV10", "program": "The DFT code and BoltzTraP2 26.3.1", "known_error": "In our tests on six undoped semimetals at 300 K, it had the wrong sign in four, and missed the measured coefficients by 9 to 177 μV/K. In later tests with the DFT code on ScAs and WSi₂, whose bands overlap by over 1 eV, it had the right signs, and missed their small coefficients by up to 7 μV/K. In our tests on 18 doped crystals with gaps under 1 eV in r²SCAN, it missed 76 measured coefficients by 24 μV/K in the median, and nine in ten by under 100."}, "notes": ["BoltzTraP2 interpolated the bands from 232 k-points that symmetry leaves distinct, and misses further points near the edges by about 3 meV.", "The undoped values hang on the gap, and the coefficient above all on the assumption that electrons and holes have the same relaxation time.", "Each mass is that of one parabolic band with as many holes and the same conductivity or Seebeck coefficient. Those are of the holes alone, and count the undoped crystal's own among them.", "The values without an axis are for grains of all orientations side by side.", "While one sign of carrier conducts, the coefficient depends on how the relaxation time changes with energy, and not on its length. The second set of values has scattering in proportion to the density of states, which in doped crystals missed measurements by more, nearly always falling short, and sometimes had the wrong sign.", "Doping only moves the Fermi level in the static crystal's bands, which is crude at 10²¹ per cm³. Phonon drag and polarons are left out, and whether the crystal can be so doped or so heated isn't calculated."], "caution": "Some of these results are doubtful; see the notes after them.", "values": {"net_doping_per_cm3": [1e+18, 1e+19, 1e+20, 1e+21], "seebeck_coefficient_microvolt_per_K": {"300 K": [39, 138, 71, null], "600 K": [-51, 102, 130, null], "900 K": [-92, -16, 162, null]}, "seebeck_coefficient_with_scattering_by_density_of_states_microvolt_per_K": {"300 K": [-75, -30, 26, null], "600 K": [-86, -96, 11, null], "900 K": [-70, -82, -39, null]}, "seebeck_coefficient_by_axis_microvolt_per_K": {"a": {"300 K": [28, 137, 71, null], "600 K": [-63, 91, 129, null], "900 K": [-102, -29, 159, null]}, "c": {"300 K": [96, 144, 71, null], "600 K": [14, 152, 133, null], "900 K": [-35, 54, 173, null]}}, "conductivity_over_relaxation_time_1e18_per_ohm_m_s": {"300 K": [0.4, 1.1, 6.5, null], "600 K": [1.3, 1.3, 6.3, null], "900 K": [2.8, 2.5, 6.2, null]}, "conductivity_over_relaxation_time_by_axis_1e18_per_ohm_m_s": {"a": {"300 K": [0.5, 1.4, 7.8, null], "600 K": [1.6, 1.6, 7.5, null], "900 K": [3.6, 3.2, 7.4, null]}, "c": {"300 K": [0.2, 0.69, 3.9, null], "600 K": [0.57, 0.72, 3.9, null], "900 K": [1.2, 1.2, 3.8, null]}}, "undoped_seebeck_coefficient_microvolt_per_K": {"300 K": -50, "600 K": -70, "900 K": -100}, "undoped_seebeck_coefficient_with_scattering_by_density_of_states_microvolt_per_K": {"300 K": -91, "600 K": -82, "900 K": -68}, "undoped_seebeck_coefficient_by_axis_microvolt_per_K": {"a": {"300 K": -58, "600 K": -80, "900 K": -108}, "c": {"300 K": -1, "600 K": -8, "900 K": -46}}, "undoped_conductivity_over_relaxation_time_1e18_per_ohm_m_s": {"300 K": 0.42, "600 K": 1.3, "900 K": 2.8}, "undoped_conductivity_over_relaxation_time_by_axis_1e18_per_ohm_m_s": {"a": {"300 K": 0.54, "600 K": 1.7, "900 K": 3.7}, "c": {"300 K": 0.18, "600 K": 0.57, "900 K": 1.2}}, "undoped_carriers_of_each_sign_per_cm3": {"300 K": 7.3e+17, "600 K": 3.4e+18, "900 K": 9.7e+18}, "fermi_level_below_the_valence_band_top_eV": {"300 K": [0.01, 0.08, 0.2, null], "600 K": [-0.03, 0.02, 0.18, null], "900 K": [-0.06, -0.03, 0.15, null]}, "conductivity_mass_in_electron_masses": {"300 K": [0.17, 0.25, 0.43, null], "600 K": [0.32, 0.34, 0.45, null], "900 K": [0.41, 0.41, 0.47, null]}, "seebeck_mass_in_electron_masses": {"300 K": [0.18, 0.28, 0.53, null], "600 K": [0.36, 0.39, 0.55, null], "900 K": [0.49, 0.5, 0.59, null]}, "highest_power_factor_over_relaxation_time_1e10_W_per_m_K2_s": {"300 K": 3.3, "600 K": 12, "900 K": 23}, "doping_at_that_power_factor_per_cm3": {"300 K": 1e+20, "600 K": 3e+20, "900 K": 4e+20}, "seebeck_coefficient_at_that_power_factor_microvolt_per_K": {"300 K": 62, "600 K": 87, "900 K": 102}, "with_a_coefficient_of_at_least_100_microvolt_per_K": {"highest_power_factor_over_relaxation_time_1e10_W_per_m_K2_s": {"300 K": 3.0, "600 K": 12}, "doping_at_that_power_factor_per_cm3": {"300 K": 4e+19, "600 K": 2e+20}, "seebeck_coefficient_at_that_power_factor_microvolt_per_K": {"300 K": 100, "600 K": 100}}, "gap_of_these_bands_eV": 0.0}, "structure": {"cell": {"a": 4.422, "c": 22.21}, "sites": [["Hg", "3a", 0, 0, 0], ["Ga", "3a", 0, 0, 0.4921], ["Sb", "3a", 0, 0, 0.1227], ["Te", "3a", 0, 0, 0.611]], "relaxed_in": "r²SCAN+rVV10", "starting_structure": "a calculated one, made by putting other elements into a structure from the Materials Project or the Crystallography Open Database and relaxing it with the learned potential PET-OMat"}, "ground_state": {"method": "r²SCAN+rVV10", "program": "dft", "energy_above_hull_meV_per_atom": 29, "magnetic_order": "none"}, "notes_on_the_results": {"notes": ["The undoped crystal's own electrons and holes change the coefficient by 10 μV/K or more up to 10¹⁸ per cm³ at 300 K, up to 10¹⁹ at 600 K and up to 10²⁰ at 900 K, and the second set's often at heavier doping and lower temperature too. Those values, of which some even have their sign reversed, hang on the gap, and on giving electrons and holes the same relaxation time. r²SCAN can close a real gap. HSE06 gives these bands a gap of 0.01 eV.", "The bands have next to no gap or overlap, against a gap or overlap of under 0.05 eV without spin–orbit coupling. A narrow gap or an overlap can change much with the method, and these results with it.", "Within 0.3 eV of their top, the valence bands have maxima at a point near k = (0, 0, 0.22) (2 valleys). Here k is in the reciprocal axes of the conventional cell. Valleys with a barrier of under 15 meV between them count as one.", "If the real crystal has a gap, even HSE06 may leave it too narrow or closed, since the structure was relaxed without one, which can move the bonds that set it.", "A null Seebeck coefficient at one doping is where the Fermi level would lie over 0.5 eV beyond the gap, which wasn't calculated.", "The highest power factor is sought among the dopings of 10¹⁷ to 10²¹ per cm³ that give the coefficient the carriers' own sign, and leave the Fermi level within 0.5 eV of the gap. At 300 and 600 K its coefficient is under 100 μV/K in size, so the carriers' own conduction of heat would leave a poor thermoelectric.", "The remaining notes are on the crystal's structure and ground state.", "The ground state's bands, in r²SCAN+rVV10, touch or overlap only slightly, and that functional can close a real gap."]}, "run_times": {"this_property": ["r²SCAN single point, 2 runs (4 atoms): 6 s (75 k-points) and 34 s (1,728 k-points) on 4 vCPUs (AMD EPYC).", "r²SCAN single point with band energies, 2 runs (4 atoms, 392 k-points): 13 s (bands at 3 k-points) and 28 s (bands at 180 k-points) on 4 vCPUs (AMD EPYC).", "r²SCAN single point with band energies (4 atoms, 392 k-points, bands at 663 k-points): 19 s on 16 vCPUs (AMD EPYC).", "r²SCAN+SOC single point with band energies, 4 runs (4 atoms, 500 k-points): from 16 s (bands at 50 k-points) to 21 s (bands at 85 k-points) on 16 vCPUs (AMD EPYC), summing to 72 s.", "BoltzTraP2, band interpolation and Boltzmann transport (4 atoms, 10 bands, 232 irreducible k-points): 14 s on 4 vCPUs (Intel Xeon).", "BoltzTraP2, band interpolation and search for valleys (4 atoms, 10 bands, 232 irreducible k-points): 12 s on 4 vCPUs (Intel Xeon).", "Together these used 31 vCPU-minutes."]}}